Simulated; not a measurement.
{"formula": "La2PtGa5", "space_group": "Cmcm", "property": "plasma frequency and Fermi velocity", "method": {"name": "r²SCAN", "program": "The DFT code and BoltzTraP2 26.3.1", "known_error": "In our tests on 28 metals, its plasma frequencies missed the measured ones by 13% in the median and were mostly too high, most of all in the magnets Fe and FeSn, at 1.7 and 2.6 times the measured."}, "notes": ["BoltzTraP2 interpolated the bands from 793 irreducible k-points. The sums over the Fermi surface are at 300 K, without spin–orbit coupling. The plasma frequency is Drude's, unscreened. All electrons are taken to have one mean free path λ, which isn't calculated. Correlations that make electrons heavier are left out."], "values": {"plasma_frequency_eV": 3.13, "rms_fermi_velocity_1e5_m_per_s": 5.24, "resistivity_times_mean_free_path_1e-16_ohm_m2": 27.6, "lowest_plasma_frequency_eV": 2.72, "highest_plasma_frequency_eV": 3.33, "resistivity_times_mean_free_path_along_best_axis_1e-16_ohm_m2": 23.5, "resistivity_times_mean_free_path_along_worst_axis_1e-16_ohm_m2": 37.6}, "structure": {"cell": {"a": 4.25, "b": 17.91, "c": 9.024}, "sites": [["La", "4a", 0, 0, 0], ["La", "4c", 0, 0.2047, 0.25], ["Pt", "4c", 0, 0.5664, 0.25], ["Ga", "4c", 0, 0.4254, 0.25], ["Ga", "8f", 0, 0.1792, 0.6115], ["Ga", "8f", 0, 0.3603, 0.513]], "relaxed_in": "r²SCAN", "starting_structure": "a calculated one from the Alexandria database"}, "ground_state": {"method": "r²SCAN", "program": "dft", "energy_above_hull_meV_per_atom": 88, "magnetic_order": "none"}, "notes_on_the_results": {"notes": ["The plasma frequency is 3.33 eV along c, 3.31 along a and 2.72 along b, with a root mean square of 3.13. On their own k-mesh, these sums have 0.29 states per eV and atom at the Fermi level.", "The resistivity times λ is 23.5 × 10⁻¹⁶ Ω m² along a, 25.2 along c and 37.6 along b, with a harmonic mean of 27.6."]}, "run_times": {"this_property": ["r²SCAN single point with band energies, 7 runs (16 atoms, 160 k-points): from 12 s (bands at 64 k-points) to 76 s (bands at 793 k-points) on 16 vCPUs, summing to 4.5 min.", "BoltzTraP2, band interpolation and Boltzmann transport, 4 runs (16 atoms, 7 bands): from 3 s (327 irreducible k-points) to 7 s (793 irreducible k-points) on 4 vCPUs (AMD EPYC), summing to 18 s.", "Together these used 73 vCPU-minutes."]}}